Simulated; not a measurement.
{"formula": "RuIr2", "space_group": "Immm", "property": "Mössbauer parameters", "of": {"nucleus": "99Ru"}, "method": {"name": "r²SCAN", "program": "dft", "known_error": "In our tests its isomer shifts missed 11 measured ones by 0.06 mm/s on average, of a range of 1.9."}, "notes": ["The parameters are for atoms at rest. Velocities are for the γ ray of 89.4 keV. The coupling is eQVzz, for the excited level's tabulated quadrupole moment Q of +231 mb (Stone, IAEA, INDC(NDS)-0833, 2021).", "The isomer shift is against Ru metal, from the density at the nucleus by a straight line that is fitted to the measured shifts of 11 sites. Four of those are complex ions, which we calculated in salts of our own choice. We haven't compared this nucleus's calculated couplings with measured ones.", "Spin–orbit coupling is left out, which can move the gradients at and beside Ir. In our tests it moved some heavy elements' by next to nothing, and Bi's in Bi₂Se₃ by over half."], "structure": {"cell": {"a": 2.701, "b": 3.823, "c": 8.114}, "sites": [["Ru", "2a", 0, 0, 0], ["Ir", "4i", 0, 0, 0.3348]], "relaxed_in": "r²SCAN", "starting_structure": "a calculated one from the Alexandria database"}, "values": {"sites": {"Ru": {"isomer_shift_mm_per_s": -0.15, "quadrupole_coupling_mm_per_s": -0.03, "Vzz_1e21_V_per_m2": -0.42, "asymmetry": 0.14, "Vzz_axis": "along b"}}}, "ground_state": {"method": "r²SCAN", "program": "dft", "energy_above_hull_meV_per_atom": 7, "magnetic_order": "none"}, "notes_on_the_results": {"notes": ["By Löwdin's projections, Ru's d orbitals hold 7.21 electrons, and dxy + dx²−y² − (dxz + dyz)/2 − dz² is +0.01, with z along the axis of Vzz. These counts move charge from anions to cations, so they compare only between sites with like neighbours, and to about 0.03 electron. A positive imbalance makes Vzz more positive, but uneven p orbitals, which aren't counted, often outweigh it."]}, "run_times": {"this_property": ["r²SCAN single point with electric field gradients (3 atoms, 24,000 k-points): 9 s on 16 vCPUs (AMD EPYC).", "r²SCAN single point with electric field gradients (3 atoms, 9,000 k-points): 33 s on 4 vCPUs (Intel Xeon).", "r²SCAN single point (3 atoms, 4,608 k-points): 23 s on 4 vCPUs (Intel Xeon).", "Together these used 6.1 vCPU-minutes."]}}